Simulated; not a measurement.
{"formula": "Sr2Au3In2", "space_group": "Cmcm", "property": "relaxed structure and formation energy", "method": {"name": "r²SCAN", "program": "dft", "known_error": "On alloys and other crystals with few anions or none in our tests, it missed measured formation enthalpies by 0.05 eV per atom and volumes by 1.5% on average. Its competing phases and elements may have used any of our builds. Put on one zero, their energies agreed within 0.13 meV per atom in nine of ten, but about one magnetic run in fifty ended in another state."}, "notes": ["A learned potential took the relaxation's first steps, and DFT finished it. No distortion of lower symmetry was looked for, except any that an order of spins or orbitals brings, so the crystal may be unstable against one.", "The values with spin–orbit coupling rest on a further run, with no atom moved. All the others leave it out.", "The hull is built from a list of measured and predicted phases of these elements, in the same method. Most of those were relaxed by a learned potential and then loosely by DFT, which in a few left the potential's cell as it was.", "In our tests the cohesive energies of 22 transition metals missed by 0.4 eV per atom on average, and a compound carries its elements' errors in proportion.", "The states at the Fermi level are averaged over about 0.1 eV.", "A label such as Sr1 counts that element's sites, in the structure's order.", "The formation energy is relative to fcc Sr (ferromagnetic in r²SCAN, unlike the real metal; the moments lower that metal by about 8 meV per Sr atom), fcc Au and tetragonal In.", "Our list of phases has no other structure of this formula, so none was compared."], "structure": {"cell": {"a": 4.485, "b": 20.299, "c": 7.942}, "sites": [["Sr", "4c", 0, 0.056, 0.25], ["Sr", "4c", 0, 0.8525, 0.25], ["Au", "4c", 0, 0.2261, 0.25], ["Au", "8f", 0, 0.4387, 0.0662], ["In", "8f", 0, 0.3077, 0.5536]], "relaxed_in": "r²SCAN", "before_relaxation": {"source": "a calculated one from the Alexandria database", "space_group": "Cmcm", "cell": {"a": 4.532, "b": 20.553, "c": 7.987}, "sites": [["Sr", "4c", 0, 0.0546, 0.25], ["Sr", "4c", 0, 0.8519, 0.25], ["Au", "4c", 0, 0.2253, 0.25], ["Au", "8f", 0, 0.4387, 0.0658], ["In", "8f", 0, 0.3079, 0.5522]]}}, "values": {"formation_energy_eV_per_atom": -0.715, "energy_above_hull_meV_per_atom": 3, "cohesive_energy_eV_per_atom": 3.38, "band_gap_eV": 0.0, "states_at_fermi_level_per_eV_per_atom": 0.41, "unenhanced_sommerfeld_coefficient_mJ_per_K2_per_mol_of_atoms": 0.96, "density_g_per_cm3": 9.15, "volume_Å3_per_atom": 25.82, "magnetic_order": "none", "formation_energy_with_spin_orbit_eV_per_atom": -0.724, "band_gap_with_spin_orbit_eV": 0.0, "states_at_fermi_level_with_spin_orbit_per_eV_per_atom": 0.42, "dimensions_of_bonding": 3, "is_polar": false, "nearest_neighbours_Å": {"Au–Au": 2.7, "Au–In": 2.82, "Sr–Au": 3.2}, "neighbours": {"Sr1": "9 Au (4 at 3.37, 1 at 3.45 and 4 at 3.58 Å) and 4 In at 3.89 Å", "Sr2": "6 Au (4 at 3.20 and 2 at 3.41 Å) and 6 In (4 at 3.42 and 2 at 3.61 Å)", "Au1": "6 In (4 at 2.82 and 2 at 2.93 Å) and 3 Sr (2 at 3.41 and 1 at 3.45 Å)", "Au2": "2 Au at 2.70 and 2.92 Å, 1 In at 2.83 Å and 6 Sr (2 at 3.20, 2 at 3.37 and 2 at 3.58 Å)", "In": "4 Au (2 at 2.82, 1 at 2.83 and 1 at 2.93 Å), 3 In (1 at 3.12 and 2 at 3.35 Å) and 5 Sr (2 at 3.42, 1 at 3.61 and 2 at 3.89 Å)"}, "lowest_mixture_of_other_formulas": [{"formula": "SrAuIn", "space_group": "Pnma", "share_of_atoms": 0.429, "formation_energy_eV_per_atom": -0.745, "structure_is_from": "the Materials Project"}, {"formula": "SrAu2In2", "space_group": "Pnma", "share_of_atoms": 0.357, "formation_energy_eV_per_atom": -0.641, "structure_is_from": "the Materials Project"}, {"formula": "SrAu2", "space_group": "Imma", "share_of_atoms": 0.214, "formation_energy_eV_per_atom": -0.793, "structure_is_from": "the Materials Project"}], "energy_above_that_mixture_meV_per_atom": 3}, "notes_on_the_results": {"notes": ["The relaxed crystal is itself among the listed phases, one from Alexandria.", "No lower state came from starting with parallel spins."]}, "run_times": {"relaxation_and_ground_state": ["The learned potential PET-MAD, first guess at the structure, which DFT may not use (14 atoms): 8 s on 4 vCPUs (AMD EPYC).", "r²SCAN single point, 2 runs (14 atoms): 19 s (36 k-points, spin-polarised) and 19 s (135 k-points, light settings) on 4 vCPUs (AMD EPYC).", "r²SCAN single point, 3 runs (14 atoms): from 9 s to 12 s (both of those: 135 k-points, spin-polarised, light settings) on 16 vCPUs (AMD EPYC), summing to 32 s.", "r²SCAN relaxation, 2 runs (14 atoms): 14 s (135 k-points, 5 steps) and 19 s (288 k-points, 4 steps) on 16 vCPUs (AMD EPYC).", "r²SCAN single point with band energies (14 atoms, 120 k-points, bands at 152 k-points): 28 s on 16 vCPUs (AMD EPYC).", "r²SCAN single point with density of states (14 atoms, 80 k-points, 640-point k-mesh for the density of states): 21 s on 16 vCPUs (AMD EPYC).", "r²SCAN+SOC single point with density of states (14 atoms, 80 k-points, 640-point k-mesh for the density of states): 66 s on 16 vCPUs (AMD EPYC).", "Together these used 51 vCPU-minutes."]}}